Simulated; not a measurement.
{"material": "AlN with B on 8.33% of the cation sites, with the dopants confined to every second basal plane, stress-free", "wanted": "its permittivity, stiffness and piezoelectric constants", "series": ["AlN with 4 B on cation sites, in a cell of 48 formula units, stress-free: the dopants' arrangement changes", "AlN with 4 X on cation sites, in a cell of 48 formula units, with the dopants confined to every second basal plane, stress-free: the element X changes", "AlN with n B on cation sites, in a cell of 48 formula units, with the dopants confined to every second basal plane, stress-free: the number n changes"], "method": "Plane-wave PAW DFT in our DFT code, at 0 K, in a neutral periodic cell of 48 formula units, Al44B4N48, with a smooth cutoff centred at 570 eV (510 in HSE06). Structures were searched with the learned potential PET-MAD, and relaxed on the forces of r²SCAN+rVV10. The cell's a and c are relaxed, and it keeps its hexagonal shape. Values in r²SCAN, PBEsol, LDA and HSE06 are each relaxed again in that functional, on its own lattice. Gaps are between the last filled and the first empty level on four k-points that include Γ, after a search for lower electronic states. Optical permittivities and Born charges are by perturbation theory, on k-points that our DFT code refines. The ions' harmonic response, the stiffness and the Berry phases are by finite differences on the k-point (¼, ¼, ¼), and in HSE06 on those four points.", "definitions": "Permittivities are relative and at fixed strain, stiffnesses are at fixed field, and piezoelectric constants are the proper ones. All are those of one domain, with no part from moving walls, hopping defects or a change of phase. Axis 3 is c, from a cation to the anion that it bonds along c, and the tensors are averaged about it. d33f = e33/C33 and e31f = e31 − e33·C13/C33 are a clamped film's, kt² = e33²/(e33² + ε₀·ε33·C33), and the sound speed is the longitudinal one at open circuit. The effective polar frequency is that at which one vibration with all the Born charges' strength would give the ions' part of the permittivity. The shifts are means along axis 3, for a field or a strain along it, and linearity is tested only there. Coordinations are Hoppe's effective ones.", "known_errors": ["Mean errors of r²SCAN+rVV10 against measurements at room temperature, with marks that were set beforehand: undoped wurtzites' stiffness, 5% on 15 values (mark 10%); undoped wurtzites' piezoelectric constants, 17% on 6 values (mark 20%); undoped wurtzites' static permittivity, 8% on 5 values (mark 15%); AlScN's stiffness, 5% on 14 values (mark 10%) and 8% on 6 changes with doping (mark 50%); AlScN's piezoelectric constants e, 10% on 11 values (mark 20%) and 22% on 2 changes with doping (mark 50%); AlScN's piezoelectric constants d, 13% on 7 values (mark 30%); d33 in wurtzite alloys other than AlScN, 57% on 4 values (mark 30%), which misses; their gain in d33, 37% on 6 changes with doping (mark 50%); AlN alloys' coupling, 36% on 7 values (mark 30%) and 65% on 2 changes with doping (mark 50%), which misses; AlN alloys' sound speed, 6% on 5 values (mark 7%) and 20% on 3 changes with doping (mark 50%); AlN alloys' static permittivity, 19% on 8 values (mark 20%); wurtzites' optical permittivity, 12% on 11 values (mark 10%) and 37% on 5 changes with doping (mark 50%), which misses.", "For AlN and its alloys alone, the sizes were off by these amounts: static permittivity −35 to +15% (9 values); constants e −13 to +24% (14 values); constants d −22 to +28% (9 values); coupling −4 to +94% (7 values); stiffness −16 to +14% (19 values); optical permittivity −6 to −3% (3 values).", "Most alloys' measured values are films' or resonators', and laboratories differ by up to about half, so that error may not all be the method's. Strained films, GaN's piezoelectric constants and hosts other than AlN, GaN and ZnO weren't checked against measurements.", "Against denser k-meshes, in three alloys, the semilocal permittivities, stiffnesses and e33 moved by 0.2% at most, and the shears' e by under 2%.", "In 8 polar cells VASP, along our DFT code's patterns of shifts, differed on average by 12.6% in the ions' part of ε33, 1.2% in e33 and 0.3% in C33.", "In 12 nitride alloys, the standard deviation between two or three quasi-random arrangements was 0 to 8% in e33, 1 to 12% in d33f and 0 to 5% in ε33."], "phases": {"wurtzite": {"static_permittivity_33": {"r²SCAN+rVV10": 9.41, "r²SCAN": 9.43, "PBEsol": 10.01, "LDA": 9.74, "HSE06": 9.35}, "static_permittivity_11": {"r²SCAN+rVV10": 8.45, "r²SCAN": 8.51, "PBEsol": 8.79, "LDA": 8.53, "HSE06": 8.26}, "optical_permittivity_33": {"r²SCAN+rVV10": 4.44, "r²SCAN": 4.43, "PBEsol": 4.84, "LDA": 4.73, "HSE06": 4.37}, "optical_permittivity_11": {"r²SCAN+rVV10": 4.27, "r²SCAN": 4.26, "PBEsol": 4.62, "LDA": 4.53, "HSE06": 4.2}, "e33_C_per_m2": {"r²SCAN+rVV10": 1.46, "r²SCAN": 1.41, "PBEsol": 1.56, "LDA": 1.62, "HSE06": 1.5}, "e31_C_per_m2": {"r²SCAN+rVV10": -0.55, "r²SCAN": -0.52, "PBEsol": -0.6, "LDA": -0.63, "HSE06": -0.56}, "e15_C_per_m2": {"r²SCAN+rVV10": -0.19, "r²SCAN": -0.17, "PBEsol": -0.26, "LDA": -0.29, "HSE06": -0.23}, "d33_pm_per_V": {"r²SCAN+rVV10": 4.7, "r²SCAN": 4.6, "PBEsol": 5.6, "LDA": 5.6, "HSE06": 4.9}, "d31_pm_per_V": {"r²SCAN+rVV10": -1.9, "r²SCAN": -1.8, "PBEsol": -2.3, "LDA": -2.3, "HSE06": -2.0}, "d15_pm_per_V": {"r²SCAN+rVV10": -1.5, "r²SCAN": -1.3, "PBEsol": -2.3, "LDA": -2.4, "HSE06": -1.8}, "d33f_pm_per_V": {"r²SCAN+rVV10": 3.66, "r²SCAN": 3.55, "PBEsol": 4.22, "LDA": 4.19, "HSE06": 3.78}, "e31f_C_per_m2": {"r²SCAN+rVV10": -0.96, "r²SCAN": -0.91, "PBEsol": -1.08, "LDA": -1.13, "HSE06": -1.0}, "thickness_coupling_kt2_percent": {"r²SCAN+rVV10": 6.0, "r²SCAN": 5.7, "PBEsol": 6.9, "LDA": 7.3, "HSE06": 6.4}, "C33_GPa": {"r²SCAN+rVV10": 399, "r²SCAN": 398, "PBEsol": 370, "LDA": 387, "HSE06": 397}, "C11_GPa": {"r²SCAN+rVV10": 421, "r²SCAN": 419, "PBEsol": 392, "LDA": 411, "HSE06": 421}, "C12_GPa": {"r²SCAN+rVV10": 145, "r²SCAN": 142, "PBEsol": 140, "LDA": 148, "HSE06": 146}, "C13_GPa": {"r²SCAN+rVV10": 112, "r²SCAN": 110, "PBEsol": 112, "LDA": 118, "HSE06": 115}, "C44_GPa": {"r²SCAN+rVV10": 127, "r²SCAN": 128, "PBEsol": 117, "LDA": 121, "HSE06": 128}, "sound_speed_along_c_km_per_s": {"r²SCAN+rVV10": 11.33, "r²SCAN": 11.32, "PBEsol": 11.0, "LDA": 11.15, "HSE06": 11.32}, "gap_eV": {"r²SCAN+rVV10": 4.94, "r²SCAN": 4.95, "PBEsol": 4.17, "LDA": 4.45, "HSE06": 5.69}, "lattice_constants_A": {"r²SCAN+rVV10": [3.063, 4.904], "r²SCAN": [3.066, 4.91], "PBEsol": [3.071, 4.912], "LDA": [3.047, 4.874], "HSE06": [3.062, 4.898]}, "what_explains_them_in_r²SCAN+rVV10": {"c_over_a": 1.601, "mean_u": 0.3813, "least_and_most_buckling_of_a_column_A": [0.51, 0.83], "volume_per_cation_site_A3": 19.92, "density_g_per_cm3": 3.305, "by_element": {"Al": {"coordination": 4.0, "bond_A": 1.883, "bader_charge_e": 2.5, "born_charge_11_33_e": [2.53, 2.7], "shift_against_N_pm_per_MV_per_cm": 0.21, "shift_against_N_pm_per_percent_of_strain": 0.95}, "B": {"coordination": 3.9, "bond_A": 1.657, "bader_charge_e": 2.19, "born_charge_11_33_e": [2.36, 2.33], "shift_against_N_pm_per_MV_per_cm": 0.18, "shift_against_N_pm_per_percent_of_strain": -0.03}, "N": {"coordination": 3.8, "bond_A": 1.85, "bader_charge_e": -2.47, "born_charge_11_33_e": [-2.52, -2.67]}}, "largest_shear_stress_that_the_held_shape_leaves_GPa": 0.2, "effective_polar_frequency_11_33_per_cm": [651, 631], "ions'_part_of_the_permittivity_33": {"linear": 4.96, "between fields of ±1 MV/cm": 4.96}, "with_the_ions_clamped": {"e33_C_per_m2": -0.44, "C33_GPa": 496}, "ions'_part_of_e33_C_per_m2": {"linear": 1.9, "between strains of ±0.5%": 1.9}}}}, "changes": {"from": "AlN with B on 8.33% of the cation sites, stress-free", "the wurtzite phase's static permittivity along c": {"r²SCAN+rVV10": -0.2, "r²SCAN": -0.22, "PBEsol": -0.17, "LDA": -0.15, "HSE06": -0.17, "methods_agree_on_the_sign": "yes"}, "the wurtzite phase's e33, in C/m²": {"r²SCAN+rVV10": 0.07, "r²SCAN": 0.08, "PBEsol": 0.05, "LDA": 0.04, "HSE06": 0.06, "methods_agree_on_the_sign": "yes"}, "the wurtzite phase's d33 with its plane clamped, in pm/V": {"r²SCAN+rVV10": 0.15, "r²SCAN": 0.17, "PBEsol": 0.1, "LDA": 0.09, "HSE06": 0.12, "methods_agree_on_the_sign": "yes"}, "the wurtzite phase's thickness coupling kt², in %": {"r²SCAN+rVV10": 0.6, "r²SCAN": 0.7, "PBEsol": 0.4, "LDA": 0.4, "HSE06": 0.5, "methods_agree_on_the_sign": "yes"}, "the wurtzite phase's C33, in GPa": {"r²SCAN+rVV10": 3, "r²SCAN": 4, "PBEsol": 3, "LDA": 2, "HSE06": 3, "methods_agree_on_the_sign": "yes"}}, "r²SCAN+rVV10_structure_of_the_wurtzite_phase": {"cell_A": [[9.188, 0.0, 0.0], [0.0, 10.609, 0.0], [0.0, 0.0, 9.807]], "fractional_positions": {"Al": "0.0025 0.0008 0.9996; 0.1701 0.2456 0.0001; 0.0010 0.1672 0.2511; 0.1715 0.4179 0.2545; 0.0055 0.0003 0.4997; 0.1736 0.2473 0.5008; 0.0003 0.1662 0.7503; 0.1692 0.4162 0.7444; 0.0019 0.5004 0.9998; 0.1737 0.7543 0.9998; 0.0010 0.6685 0.2496; 0.1738 0.9191 0.2478; 0.0057 0.5023 0.5008; 0.1730 0.7496 0.5002; 0.0002 0.6689 0.7507; 0.1735 0.9187 0.7474; 0.4982 0.2394 0.0008; 0.3332 0.1608 0.2491; 0.4951 0.4167 0.2548; 0.4940 0.2460 0.5006; 0.3335 0.1588 0.7483; 0.4979 0.4146 0.7443; 0.3353 0.4986 0.9987; 0.4984 0.7576 0.9997; 0.3341 0.6626 0.2544; 0.4955 0.9202 0.2412; 0.4939 0.7514 0.5000; 0.3342 0.6647 0.7443; 0.4975 0.9210 0.7519; 0.8322 0.2454 0.0011; 0.6659 0.1659 0.2453; 0.8334 0.4171 0.2507; 0.6589 0.0011 0.4982; 0.8318 0.2503 0.5009; 0.6659 0.1618 0.7546; 0.8325 0.4168 0.7506; 0.6631 0.4984 0.0006; 0.8283 0.7543 0.0007; 0.6651 0.6676 0.2504; 0.8314 0.9187 0.2436; 0.6602 0.5019 0.5005; 0.8326 0.7531 0.5002; 0.6652 0.6678 0.7505; 0.8285 0.9191 0.7540", "B": "0.3379 0.0038 0.0029; 0.3341 0.9985 0.4998; 0.3337 0.4980 0.5048; 0.6622 0.0047 0.0058", "N": "0.0028 0.9996 0.1915; 0.1687 0.2506 0.1935; 0.0018 0.1693 0.4428; 0.1865 0.4226 0.4493; 0.0001 0.9979 0.6935; 0.1689 0.2475 0.6920; 0.0009 0.1667 0.9413; 0.1695 0.4145 0.9374; 0.0025 0.4999 0.1931; 0.1701 0.7508 0.1930; 0.0017 0.6707 0.4416; 0.1877 0.9237 0.4437; 0.0001 0.5009 0.6924; 0.1674 0.7510 0.6913; 0.0007 0.6727 0.9431; 0.1889 0.9260 0.9430; 0.3333 0.0014 0.1664; 0.4975 0.2500 0.1929; 0.3332 0.1451 0.4437; 0.4798 0.4215 0.4495; 0.3349 0.9984 0.6672; 0.4997 0.2459 0.6928; 0.3332 0.1460 0.9439; 0.4988 0.4090 0.9376; 0.3338 0.4999 0.1877; 0.4977 0.7508 0.1924; 0.3339 0.6466 0.4486; 0.4797 0.9244 0.4390; 0.3339 0.4991 0.6714; 0.4995 0.7534 0.6921; 0.3362 0.6656 0.9370; 0.4981 0.9340 0.9498; 0.6646 0.0008 0.1715; 0.8340 0.2499 0.1918; 0.6643 0.1682 0.4375; 0.8331 0.4189 0.4429; 0.6645 0.9993 0.6876; 0.8311 0.2487 0.6936; 0.6664 0.1475 0.9494; 0.8320 0.4150 0.9429; 0.6638 0.4990 0.1939; 0.8325 0.7501 0.1913; 0.6640 0.6702 0.4420; 0.8313 0.9206 0.4370; 0.6655 0.5005 0.6915; 0.8326 0.7522 0.6928; 0.6634 0.6675 0.9423; 0.8137 0.9269 0.9486"}}, "run_times": ["one phase's search with PET-MAD, and its r²SCAN+rVV10 relaxations in our DFT code, 2 runs (96 atoms): 121 to 198 s each on 8 vCPUs (AMD EPYC).", "r²SCAN+rVV10 relaxations and responses to fields and strains, for 1 phase, in our DFT code (96 atoms): 598 s on 16 vCPUs (AMD EPYC).", "the phases relaxed again in r²SCAN, in our DFT code, with steps from PET-MAD (96 atoms): 56 s on 8 vCPUs (AMD EPYC).", "r²SCAN relaxations and responses to fields and strains, for 1 phase, in our DFT code (96 atoms): 368 s on 16 vCPUs (AMD EPYC).", "the phases relaxed again in PBEsol, in our DFT code, with steps from PET-MAD (96 atoms): 43 s on 8 vCPUs (AMD EPYC).", "PBEsol relaxations and responses to fields and strains, for 1 phase, in our DFT code (96 atoms): 428 s on 16 vCPUs (AMD EPYC).", "the phases relaxed again in LDA, in our DFT code, with steps from PET-MAD (96 atoms): 43 s on 8 vCPUs (AMD EPYC).", "LDA relaxations and responses to fields and strains, for 1 phase, in our DFT code (96 atoms): 347 s on 16 vCPUs (Intel Xeon).", "HSE06 relaxations and responses to fields and strains, for 1 phase, in our DFT code (96 atoms): 98 s on one H200."]}